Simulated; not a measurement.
{"formula": "CsRb2AgF6", "space_group": "P2_1/c", "property": "orbital make-up of the electronic states", "method": {"name": "r²SCAN, with Löwdin's projections of the states", "program": "our DFT code", "known_error": "In our tests on 61 crystals, our DFT code and VASP agreed within 0.05 eV on a centre and 1 point on a share nine times in ten, but another choice of orbitals often changes a share by 10 to 60% of itself, and typically moves a centre by 0.1 eV, or by 0.3 for an early metal's d and 0.7 for a metal's p."}, "notes": ["Our DFT code projects the states on free atoms' orbitals, made orthogonal by Löwdin's method, and our own script averages over energy, so counts and shares are approximate.", "A shell's centre is the mean energy of the middle 80% of its filled states, over all its element's atoms, and its marks are the means around their 10% and 90% points. Its count includes its share of the bonds, so a formally empty shell has one too.", "What a shell has below the lowest energy that is counted, as in the 2s bands of N, O and F, is left out, so its count can be short.", "Energies are from the valence-band top, and states are counted down to −12 eV, or −17 for Cs 5p and Rb 4p. A shell may have gaps between its marks, so its centre is a mean and needn't be a level. Weight in a distant band can pull a mark far out, and the centre too.", "The shares of the highest filled and the lowest empty state are means over any states that are degenerate with them. Those within 0.3 eV can differ, since a flatter band nearby can outweigh that state.", "The rest of the states lies in shells that aren't named, such as most elements' outer s, or in no orbital, as between the atoms. Most metals' empty p shells aren't projected on, so their neighbours' counts and shares take in part of that weight.", "The empty d shell of Cs isn't projected on, so the other atoms' shares take in part of that weight.", "These states are calculated without spin–orbit coupling, which would split Cs 5p and Rb 4p.", "The remaining notes are on the crystal's structure and ground state.", "r²SCAN can choose the wrong magnetic order, or give one to a crystal that really has none."], "caution": "The crystal's structure or ground state is in some doubt; see the notes after the results.", "structure": {"cell": {"a": 6.493, "b": 6.951, "c": 11.155, "beta": 124.35}, "sites": [["Cs", "2a", 0, 0, 0], ["Rb", "4e", 0.2234, 0.05, 0.7406], ["Ag", "2d", 0.5, 0, 0.5], ["F", "4e", 0.2001, 0.1628, 0.4628], ["F", "4e", 0.2629, 0.74, 0.9144], ["F", "4e", 0.4116, 0.0764, 0.2957]], "relaxed_in": "r²SCAN", "starting_structure": "a calculated one from the Alexandria database"}, "values": {"filled_shells": {"Cs 5p": {"electrons_per_atom": 5.9, "centre_eV": -5.85, "lower_mark_eV": -6.1, "upper_mark_eV": -4.2}, "Rb 4p": {"electrons_per_atom": 6.0, "centre_eV": -8.21, "lower_mark_eV": -8.3, "upper_mark_eV": -8.1}, "Ag 4d": {"electrons_per_atom": 8.9, "centre_eV": -3.42, "lower_mark_eV": -5.1, "upper_mark_eV": -0.7}, "F 2p": {"electrons_per_atom": 5.7, "centre_eV": -2.07, "lower_mark_eV": -4.1, "upper_mark_eV": -1.1}}, "shares_within_0.3_eV_of_the_valence_band_top_percent": {"F 2p": 61, "Ag 4d": 36, "the rest": 3}, "shares_within_0.3_eV_of_the_conduction_band_bottom_percent": {"F 2p": 49, "Ag 4d": 47, "the rest": 3}, "shares_of_the_highest_filled_state_percent": {"F 2p": 61, "Ag 4d": 36, "the rest": 4}, "shares_of_the_lowest_empty_state_percent": {"F 2p": 49, "Ag 4d": 47, "the rest": 4}}, "ground_state": {"method": "r²SCAN", "program": "our DFT code", "energy_above_hull_meV_per_atom": 25, "magnetic_order": "antiferromagnetic"}, "notes_on_the_results": {"notes": ["The highest energy at which Cs 5p holds most of the states is −5.84 eV, and the next band begins 0.45 eV above that. The highest energy at which Rb 4p holds most of the states is −8.09 eV, and the next band begins 1.90 eV above that.", "The remaining notes are on the crystal's structure and ground state.", "Without a U, the gap in r²SCAN of a compound with moments on an open d shell can be several times too narrow."]}, "run_times": {"this_property": ["Our DFT code, r²SCAN single point with density of states (40 atoms, 36 k-points, 288-point k-mesh for the density of states, spin-polarised): 4.8 min on 16 vCPUs (Intel Xeon)."]}}